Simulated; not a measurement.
{"formula": "La3PTe2", "space_group": "C2/m", "property": "band gap", "method": {"name": "HSE06, without phonons or spin–orbit coupling, but for the values that name the coupling", "program": "dft", "known_error": "In our tests HSE06 closed several narrow gaps, of up to 0.3 eV, and an optical one of 0.75 eV. A zero can also be false where the real crystal has a lower symmetry."}, "notes": ["The calculation keeps the crystal's symmetry, so it could miss a gap that needs orbitals or charges to order, or atoms to pair."], "values": {"band_gap_eV": 0.0, "band_gap_with_spin_orbit_eV": 0.0}, "structure": {"cell": {"a": 7.69, "b": 13.31, "c": 7.839, "beta": 109.09}, "sites": [["La", "4i", 0.2801, 0, 0.7794], ["La", "8j", 0.2479, 0.3233, 0.7751], ["P", "4g", 0, 0.3323, 0], ["Te", "2a", 0, 0, 0], ["Te", "2d", 0, 0.5, 0.5], ["Te", "4h", 0, 0.1597, 0.5]], "relaxed_in": "r²SCAN+rVV10", "starting_structure": "a calculated one from the Alexandria database"}, "ground_state": {"method": "r²SCAN+rVV10", "program": "dft", "energy_above_hull_meV_per_atom": 0, "band_gap_eV": 0.0, "band_gap_with_spin_orbit_eV": 0.0, "magnetic_order": "none"}, "notes_on_the_results": {"notes": ["When HSE06 is made self-consistent with spin–orbit coupling, there is still no gap."]}, "run_times": {"this_property": ["HSE06 single point with band energies (12 atoms, 36 k-points, bands at 8 k-points): 32 s on 16 vCPUs (AMD EPYC).", "r²SCAN+SOC single point with band energies (12 atoms, 84 k-points, with a search for the band edges over many further k-points): 66 s on 16 vCPUs (AMD EPYC).", "HSE06+SOC single point with band energies (12 atoms, 36 k-points, bands at 4 k-points): 2.9 min on 32 vCPUs (AMD EPYC).", "r²SCAN single point (12 atoms, 3×3×3 k-mesh): 11 s on 4 vCPUs (Intel Xeon).", "r²SCAN single point (12 atoms, 252 k-points): 17 s on 16 vCPUs (AMD EPYC).", "r²SCAN single point with band energies (12 atoms, 5×5×5 k-mesh, bands at 189 k-points): 19 s on 16 vCPUs (AMD EPYC).", "Together these used 2.1 vCPU-hours."]}}